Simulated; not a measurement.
{"material": "amorphous SiO₂/largely crystalline HfO₂ with an oxide layer of 75% Ba and 25% Ga", "family": "dipole layers between amorphous silica and largely crystalline hafnia", "design": {"dopant": "Ba", "codopant": "Ga", "share": 25}, "added_cations_1e14_per_cm2": {"Ba": 5.44, "Ga": 1.81}, "method": "Learned potentials made this structure. NEP89 quenched the two films, and PET-MAD relaxed them, and then, with every mass set to 25 u, melted the middle of the stack at 5000 K, held it at 3200 K for 4.5 ps, cooled it to 1400 K in 9 ps and then to 100 K, and relaxed it. r²SCAN at 500 eV (PAW, Γ point, dipole correction) then relaxed it for up to 12 steps, towards 0.12 eV/Å. Atoms tagged 0 stayed where the potentials put them, and those tagged 2 moved as one body. The undoped stacks' and crystalline oxides' values were calculated beforehand in the DFT code, with the same PAW files. A threshold shift is the vacuum step of a blank, which is the same stack with a layer of HfO₂, less this stack's.", "check_against_measurements": "This method missed its check: for six elements, differences between mean shifts were 0.32 V off, where 0.25 was allowed and predicting no change gives 0.44. That supports a large change's direction, and not its size. The other quantities are unchecked. No measured shift was compared for Ba. No measured shift was compared for Ga.", "limits": "There is no silicon channel, gate metal or fixed charge, and the layer was put at the interface by hand. The potentials have no explicit long-range electrostatics. PET-MAD's energies favour large dipoles more than r²SCAN's do, so it probably exaggerates differences between layers. The slab's free faces can set its gap. The melt's height is fixed by an assumed volume for each oxide, which the added thickness mostly repeats.", "note": "This is one small glass. Its step scatters from glass to glass by 0.6 to 1.2 V, depending on the layer, so only the mean of many is a prediction. A state's shares are as the DFT code divides it among the atoms, and another division would give other shares.", "zero_of_the_shifts": "The blank only adds HfO₂ to HfO₂, which should shift nothing, yet its vacuum step lies 0.26 ± 0.05 V from that of the stack with no layer, for an unknown cause. So the zero of these shifts is unsure by about that much, and those from the blank were mostly more negative than the measured ones.", "threshold_shift_of_all_cells_V": {"mean": -0.986, "standard_error": 0.088, "cells": 128, "mean_from_the_stack_with_no_layer": -0.721}, "r2SCAN": {"vacuum_step_hafnia_less_silica_eV": 0.423, "slab_gap_eV": 3.359, "highest_filled_state_shares": {"O": 0.94, "Si": 0.0, "Hf": 0.05, "Ba": 0.0, "Ga": 0.0}, "lowest_empty_state_shares": {"O": 0.59, "Si": 0.06, "Hf": 0.07, "Ba": 0.2, "Ga": 0.08}, "threshold_shift_V": -2.011, "largest_force_left_eV_per_angstrom": 0.086, "dopants": {"Ba": {"effective_coordination_number": 4.82, "oxygen_bond_angstrom": 2.674, "share_of_its_oxygens_on_Si": 0.57, "share_of_its_oxygens_on_Hf": 0.48}, "Ga": {"effective_coordination_number": 3.96, "oxygen_bond_angstrom": 1.857, "share_of_its_oxygens_on_Si": 0.0, "share_of_its_oxygens_on_Hf": 1.0}}, "Si_O_Si_bridges": 44, "oxygens_on_one_Si": 8, "O_O_bonds": 0}, "structure_from_the_learned_potentials": {"cell_angstrom": [10.5, 10.5, 29.0], "elements": "O Si O O Si O O O O O O O Si Si O O Si Si O O Si O O O O O O Si Si O Si Si O Si Si Si O Si O O O Si Si O O O O O Si Si O O Si Si O O O O O O Si O O O O Si O O O O Si O O O O Hf O O Hf O O O O O O O Hf O O O O O O Hf O O O O Hf O O O Hf Hf O O Hf Hf O O O O O O O O Hf O Hf O Hf Hf O Hf O Hf O Hf O Hf Hf O Hf O O Hf O Hf Hf O O Hf O Hf Ba O Ba O Ba Ga O O O O O Ga O Ba O Ba Ba", "tags": "11101010001001110000010010011111101100010101111100010010000101001011001012222211221111222121212211221211112221111112122212222121211121212221121111111111111111111", "positions_angstrom": [[0.828, 3.499, 11.975], [1.967, 7.662, 11.762], [0.219, 1.835, 10.11], [10.174, 3.996, 5.009], [7.404, 3.362, 12.185], [6.128, 1.006, 5.486], [5.92, 1.21, 10.149], [4.032, 7.667, 8.11], [0.287, 7.834, 7.324], [8.171, 8.088, 7.674], [3.791, 2.08, 9.285], [9.475, 1.37, 5.4], [5.433, 10.312, 6.381], [3.601, 3.715, 9.214], [9.83, 8.531, 9.647], [9.392, 0.031, 11.294], [9.619, 8.668, 8.074], [2.504, 10.096, 6.642], [2.319, 4.42, 5.387], [2.261, 8.677, 5.84], [0.765, 8.012, 5.78], [6.697, 6.642, 9.721], [1.303, 0.606, 6.269], [10.314, 9.224, 5.169], [7.015, 4.159, 10.789], [5.412, 8.695, 6.063], [7.575, 3.194, 5.31], [1.572, 4.69, 12.828], [4.327, 0.942, 10.362], [4.673, 4.713, 9.929], [6.009, 5.39, 10.573], [9.148, 1.445, 10.506], [10.133, 4.288, 9.648], [4.936, 7.294, 6.806], [6.329, 5.769, 13.579], [0.732, 3.37, 10.369], [6.409, 2.52, 7.613], [6.594, 1.3, 8.674], [6.242, 6.45, 7.253], [2.152, 3.895, 9.876], [8.523, 5.543, 8.232], [9.598, 8.908, 11.199], [10.264, 0.127, 6.054], [8.167, 1.306, 9.222], [1.352, 6.156, 12.062], [9.644, 9.619, 18.215], [5.7, 6.092, 12.029], [8.439, 8.171, 11.96], [9.132, 2.937, 5.717], [0.816, 5.0, 5.641], [6.099, 10.469, 7.864], [2.44, 7.87, 10.192], [6.217, 2.586, 5.988], [9.75, 4.507, 8.106], [3.047, 8.189, 12.792], [9.269, 3.171, 7.321], [0.504, 5.069, 7.239], [4.152, 6.164, 5.929], [0.719, 6.55, 5.076], [4.27, 9.775, 9.994], [3.755, 4.588, 6.16], [7.61, 4.711, 13.228], [2.544, 9.824, 8.234], [3.454, 4.271, 7.724], [0.559, 8.592, 11.938], [7.463, 6.754, 8.246], [6.924, 7.172, 14.141], [8.714, 2.521, 11.638], [3.888, 0.28, 6.24], [4.923, 3.544, 5.661], [3.324, 8.732, 9.138], [9.679, 10.195, 7.516], [9.316, 7.738, 20.414], [2.795, 2.501, 21.971], [0.069, 2.493, 22.166], [4.199, 7.742, 22.461], [2.827, 0.744, 23.922], [8.078, 0.745, 23.923], [0.332, 3.046, 15.417], [4.121, 7.731, 20.381], [0.063, 5.989, 22.17], [8.073, 4.244, 23.937], [5.962, 2.82, 19.094], [3.71, 4.222, 20.137], [9.092, 2.202, 14.946], [3.898, 5.282, 17.839], [9.446, 4.24, 22.462], [2.823, 4.241, 23.932], [0.388, 0.738, 23.981], [4.499, 9.58, 18.088], [2.786, 5.987, 21.974], [1.365, 5.224, 19.148], [8.036, 5.987, 21.976], [7.977, 6.199, 19.856], [8.045, 2.503, 21.976], [0.069, 9.488, 22.163], [8.696, 4.236, 20.194], [1.141, 2.52, 19.455], [1.536, 2.492, 23.554], [8.075, 7.74, 23.927], [8.834, 6.281, 18.083], [5.634, 7.747, 23.991], [0.03, 5.428, 17.616], [7.845, 2.678, 16.453], [9.282, 0.854, 20.368], [6.172, 5.727, 19.256], [4.199, 4.244, 22.461], [6.787, 2.495, 23.558], [5.315, 9.492, 22.17], [6.577, 4.188, 16.714], [4.174, 0.664, 20.208], [0.514, 7.005, 16.479], [6.924, 0.462, 19.488], [3.483, 1.877, 17.473], [1.594, 10.274, 18.862], [0.384, 7.741, 23.986], [0.888, 8.728, 17.564], [5.639, 0.744, 23.984], [9.451, 7.738, 22.459], [5.632, 4.244, 23.99], [8.295, 9.421, 19.81], [4.204, 0.746, 22.458], [2.823, 7.74, 23.929], [6.783, 5.993, 23.562], [5.32, 2.496, 22.169], [7.762, 2.414, 19.926], [5.312, 5.995, 22.175], [3.099, 6.112, 19.745], [2.793, 9.491, 21.973], [0.03, 1.107, 18.759], [5.304, 0.896, 18.348], [0.53, 1.532, 16.868], [1.535, 9.488, 23.554], [1.9, 9.627, 16.126], [8.045, 9.491, 21.974], [3.285, 9.466, 19.694], [0.381, 4.239, 23.988], [9.456, 0.74, 22.456], [6.785, 9.492, 23.556], [1.585, 4.105, 16.801], [0.622, 4.738, 14.168], [1.531, 5.988, 23.558], [7.058, 8.105, 19.201], [2.545, 3.463, 18.573], [6.226, 7.333, 17.074], [3.048, 4.449, 13.272], [2.946, 6.115, 15.332], [6.372, 2.406, 12.864], [9.45, 6.745, 13.95], [5.546, 4.4, 18.228], [3.748, 1.042, 11.821], [2.022, 1.855, 14.795], [2.19, 7.747, 18.696], [5.224, 5.27, 14.587], [8.757, 2.176, 18.179], [2.233, 0.91, 16.414], [6.349, 1.328, 16.64], [1.523, 0.502, 12.745], [9.486, 4.19, 16.467], [4.605, 2.736, 14.498], [5.853, 8.799, 12.224]]}, "structure_after_r2SCAN": {"cell_angstrom": [10.5, 10.5, 29.0], "elements": "O Si O O Si O O O O O O O Si Si O O Si Si O O Si O O O O O O Si Si O Si Si O Si Si Si O Si O O O Si Si O O O O O Si Si O O Si Si O O O O O O Si O O O O Si O O O O Si O O O O Hf O O Hf O O O O O O O Hf O O O O O O Hf O O O O Hf O O O Hf Hf O O Hf Hf O O O O O O O O Hf O Hf O Hf Hf O Hf O Hf O Hf O Hf Hf O Hf O O Hf O Hf Hf O O Hf O Hf Ba O Ba O Ba Ga O O O O O Ga O Ba O Ba Ba", "tags": "11101010001001110000010010011111101100010101111100010010000101001011001012222211221111222121212211221211112221111112122212222121211121212221121111111111111111111", "positions_angstrom": [[0.799, 3.542, 11.966], [1.944, 7.702, 11.728], [0.201, 1.835, 10.109], [10.174, 3.996, 5.009], [7.394, 3.417, 12.183], [6.128, 1.006, 5.486], [5.929, 1.211, 10.149], [4.032, 7.667, 8.11], [0.287, 7.834, 7.324], [8.171, 8.088, 7.674], [3.825, 2.095, 9.266], [9.475, 1.37, 5.4], [5.433, 10.312, 6.381], [3.601, 3.725, 9.221], [9.813, 8.55, 9.645], [9.348, 0.05, 11.294], [9.619, 8.668, 8.074], [2.504, 10.096, 6.642], [2.319, 4.42, 5.387], [2.261, 8.677, 5.84], [0.765, 8.012, 5.78], [6.691, 6.665, 9.704], [1.303, 0.606, 6.269], [10.314, 9.224, 5.169], [6.987, 4.201, 10.783], [5.412, 8.695, 6.063], [7.575, 3.194, 5.31], [1.587, 4.773, 12.725], [4.333, 0.952, 10.353], [4.651, 4.75, 9.924], [5.985, 5.433, 10.567], [9.127, 1.462, 10.51], [10.137, 4.291, 9.638], [4.936, 7.294, 6.806], [6.284, 5.858, 13.546], [0.718, 3.362, 10.37], [6.409, 2.52, 7.613], [6.594, 1.3, 8.674], [6.242, 6.45, 7.253], [2.144, 3.858, 9.867], [8.523, 5.543, 8.232], [9.59, 8.932, 11.2], [10.264, 0.127, 6.054], [8.166, 1.304, 9.206], [1.324, 6.198, 11.919], [9.689, 9.813, 18.059], [5.679, 6.173, 11.991], [8.446, 8.177, 11.961], [9.132, 2.937, 5.717], [0.816, 5.0, 5.641], [6.099, 10.469, 7.864], [2.445, 7.904, 10.174], [6.217, 2.586, 5.988], [9.75, 4.507, 8.106], [3.004, 8.2, 12.796], [9.269, 3.171, 7.321], [0.504, 5.069, 7.239], [4.152, 6.164, 5.929], [0.719, 6.55, 5.076], [4.292, 9.79, 9.967], [3.755, 4.588, 6.16], [7.567, 4.792, 13.204], [2.544, 9.824, 8.234], [3.454, 4.271, 7.724], [0.561, 8.651, 11.907], [7.463, 6.754, 8.246], [6.85, 7.27, 14.105], [8.693, 2.575, 11.597], [3.888, 0.28, 6.24], [4.923, 3.544, 5.661], [3.34, 8.745, 9.134], [9.679, 10.195, 7.516], [9.385, 7.972, 20.239], [2.86, 2.742, 21.798], [0.135, 2.733, 21.992], [4.265, 7.983, 22.288], [2.893, 0.984, 23.749], [8.144, 0.985, 23.749], [0.374, 3.198, 15.292], [4.187, 7.959, 20.198], [0.128, 6.23, 21.997], [8.138, 4.484, 23.763], [6.014, 3.047, 18.9], [3.79, 4.46, 19.992], [9.155, 2.35, 14.755], [3.944, 5.464, 17.662], [9.511, 4.48, 22.288], [2.888, 4.482, 23.758], [0.454, 0.978, 23.807], [4.537, 9.792, 17.932], [2.852, 6.227, 21.8], [1.428, 5.419, 19.006], [8.102, 6.228, 21.802], [8.018, 6.441, 19.675], [8.111, 2.744, 21.802], [0.135, 9.728, 21.989], [8.756, 4.473, 19.972], [1.186, 2.713, 19.27], [1.602, 2.732, 23.38], [8.141, 7.981, 23.753], [8.913, 6.53, 17.922], [5.7, 7.988, 23.818], [0.054, 5.57, 17.508], [7.891, 2.781, 16.265], [9.324, 1.086, 20.2], [6.245, 5.943, 18.982], [4.264, 4.484, 22.287], [6.853, 2.736, 23.385], [5.381, 9.732, 21.996], [6.607, 4.261, 16.459], [4.21, 0.888, 20.03], [0.568, 7.151, 16.365], [6.967, 0.692, 19.343], [3.519, 2.073, 17.324], [1.64, 10.468, 18.678], [0.45, 7.981, 23.812], [0.919, 8.894, 17.422], [5.704, 0.984, 23.81], [9.516, 7.979, 22.285], [5.697, 4.484, 23.816], [8.348, 9.648, 19.665], [4.27, 0.986, 22.284], [2.889, 7.981, 23.755], [6.848, 6.233, 23.388], [5.386, 2.737, 21.995], [7.814, 2.649, 19.756], [5.378, 6.236, 22.001], [3.135, 6.326, 19.621], [2.859, 9.731, 21.799], [0.07, 1.298, 18.598], [5.356, 1.113, 18.221], [0.542, 1.662, 16.697], [1.601, 9.728, 23.38], [1.935, 9.79, 15.974], [8.111, 9.731, 21.8], [3.306, 9.686, 19.561], [0.447, 4.48, 23.814], [9.521, 0.98, 22.282], [6.851, 9.733, 23.382], [1.616, 4.252, 16.681], [0.685, 4.898, 14.084], [1.597, 6.228, 23.384], [7.078, 8.33, 19.125], [2.615, 3.67, 18.447], [5.968, 7.724, 17.09], [3.078, 4.524, 13.093], [2.926, 6.287, 15.191], [6.382, 2.442, 12.863], [9.377, 6.783, 14.062], [5.618, 4.606, 17.97], [3.742, 1.04, 11.804], [2.069, 2.015, 14.684], [2.249, 7.957, 18.551], [5.152, 5.364, 14.511], [8.799, 2.36, 18.006], [2.266, 1.072, 16.31], [6.412, 1.407, 16.482], [1.529, 0.521, 12.778], [9.512, 4.35, 16.319], [4.596, 2.872, 14.486], [5.906, 8.887, 12.209]]}, "run_times": ["melt and quench of 2 cells with the learned potential PET-MAD, 64 runs (161 atoms): 2,061 to 5,702 s each on 4 vCPUs (AMD EPYC, Intel Xeon).", "r²SCAN relaxation, 128 runs (161 atoms): 118 to 1,322 s each on 16 vCPUs (AMD EPYC, Intel Xeon).", "HSE06 single point, 4 runs (161 atoms): 533 to 965 s each on 16 vCPUs (AMD EPYC, Intel Xeon)."]}